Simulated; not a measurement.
{"material": "amorphous SiO₂/largely crystalline HfO₂ with an oxide layer of 50% La and 50% W, at 10.9×10¹⁴ cations/cm²", "family": "thinner and thicker dipole layers between amorphous silica and largely crystalline hafnia", "design": {"dopant": "W", "codopant": "La", "share": 50, "cations": 12}, "added_cations_1e14_per_cm2": {"La": 5.44, "W": 5.44}, "method": "Learned potentials made this structure. NEP89 quenched the two films, and PET-MAD relaxed them, and then, with every mass set to 25 u, melted the middle of the stack at 5000 K, held it at 3200 K for 4.5 ps, cooled it to 1400 K in 9 ps and then to 100 K, and relaxed it. r²SCAN at 500 eV (PAW, Γ point, dipole correction) then relaxed it for up to 12 steps, towards 0.12 eV/Å. Atoms tagged 0 stayed where the potentials put them, and those tagged 2 moved as one body. The undoped stacks' and crystalline oxides' values were calculated beforehand in the DFT code, with the same PAW files. A threshold shift is the vacuum step of a blank, which is the same stack with a layer of HfO₂, less this stack's. The blank's layer has as many cations as this one. What HSE06 adds to the blank is taken from a blank with eight. No cell was tested for whether bonds still join the silica to the hafnia.", "check_against_measurements": "At this dose the method failed its check. With La, Al and Y, mean shifts from the blank were 0.37 V off, where predicting no shift gives 0.29, though the three came out in the measured order. From the stack with no layer, which wasn't the check's zero, they were 0.20 V off. The measured values were interpolated or scaled from other doses, and the other elements and quantities are unchecked at this one. Measured with La alone, in other stacks: −55 mV for each 10¹⁴/cm² (Suarez-Segovia et al., IEEE Electron Device Letters), and −0.35 V from a cap of unknown dose (Sato et al., VLSI Symposium 2008). No measured shift was compared for W.", "limits": "There is no silicon channel, gate metal or fixed charge, and the layer was put at the interface by hand. The potentials have no explicit long-range electrostatics. PET-MAD's energies favour large dipoles more than r²SCAN's do, so it probably exaggerates differences between layers. The slab's free faces can set its gap. The melt's height is fixed by an assumed volume for each oxide, which the added thickness mostly repeats.", "note": "This is one small glass. Its step scatters from glass to glass by 0.6 to 1.2 V, depending on the layer, so only the mean of many is a prediction. A state's shares are as the DFT code divides it among the atoms, and another division would give other shares.", "zero_of_the_shifts": "The blank only adds HfO₂ to HfO₂, which should shift nothing, yet its vacuum step lies 0.41 ± 0.05 V from that of the stack with no layer, for an unknown cause. So the zero of these shifts is unsure by about that much, and those from the blank were mostly more negative than the measured ones.", "threshold_shift_of_all_cells_V": {"mean": -0.725, "standard_error": 0.071, "cells": 125, "mean_from_the_stack_with_no_layer": -0.318}, "r2SCAN": {"vacuum_step_hafnia_less_silica_eV": -1.412, "slab_gap_eV": 3.024, "highest_filled_state_shares": {"O": 0.93, "Si": 0.03, "Hf": 0.0, "La": 0.02, "W": 0.02}, "lowest_empty_state_shares": {"O": 0.36, "Si": 0.01, "Hf": 0.04, "La": 0.02, "W": 0.58}, "threshold_shift_V": -0.58, "largest_force_left_eV_per_angstrom": 0.133, "dopants": {"La": {"effective_coordination_number": 6.38, "oxygen_bond_angstrom": 2.481, "share_of_its_oxygens_on_Si": 0.45, "share_of_its_oxygens_on_Hf": 0.26}, "W": {"effective_coordination_number": 4.6, "oxygen_bond_angstrom": 1.841, "share_of_its_oxygens_on_Si": 0.27, "share_of_its_oxygens_on_Hf": 0.3}}, "Si_O_Si_bridges": 40, "oxygens_on_one_Si": 16, "O_O_bonds": 0}, "structure_from_the_learned_potentials": {"cell_angstrom": [10.5, 10.5, 33.0], "elements": "O O Si O Si Si Si O O O O Si O O O O O O O Si O Si O Si O Si Si O O Si O Si O O O O O Si O O Si O Si Si O O Si O O O O Si Si O O O Si O Si O O O O O O O O Si O Si Si O Hf O O Hf O Hf O O Hf O Hf O O O O O Hf Hf O O Hf O O O O Hf O O Hf O O O O O O O Hf Hf O O O O Hf O Hf O Hf Hf O O Hf Hf Hf O O Hf O O Hf O Hf O O O O Hf O Hf O O O O O O La La O O O O O W La O O O O O O La O W O O O O O O La W O O La O O O W O W W O", "tags": "011100011011011010010101011011011011110001000101111110110001100010011101221111111222212112211211212112111122122121222221122211212222211122112121111111111111111111111111111111111111111", "positions_angstrom": [[1.367, 3.552, 9.421], [10.2, 3.066, 12.202], [6.748, 4.987, 9.996], [3.099, 4.384, 17.918], [2.68, 0.043, 7.626], [1.785, 3.06, 7.925], [7.221, 2.867, 6.31], [5.392, 8.535, 17.478], [10.327, 8.728, 12.168], [1.906, 1.447, 7.858], [7.77, 8.74, 11.76], [4.45, 6.596, 11.503], [5.672, 4.278, 9.013], [0.88, 5.766, 16.699], [5.952, 5.19, 15.182], [3.459, 10.0, 8.972], [4.242, 4.331, 13.271], [0.466, 3.497, 7.0], [2.461, 7.602, 8.952], [9.976, 0.518, 14.791], [6.526, 1.433, 5.909], [1.295, 4.671, 15.533], [8.234, 2.994, 7.662], [7.717, 10.142, 10.878], [9.153, 5.465, 6.932], [7.232, 1.838, 14.743], [8.982, 7.799, 12.415], [6.089, 9.77, 7.143], [6.804, 0.894, 11.353], [9.797, 6.09, 17.205], [8.081, 5.749, 9.25], [0.088, 9.95, 11.1], [0.628, 1.228, 13.921], [5.876, 3.805, 6.523], [3.812, 1.892, 14.142], [1.098, 0.635, 11.518], [5.894, 6.064, 10.892], [0.832, 1.946, 12.471], [10.291, 7.312, 8.245], [7.688, 7.738, 7.72], [4.943, 3.433, 7.834], [9.261, 6.278, 11.941], [8.811, 6.591, 8.053], [9.366, 3.856, 6.78], [3.839, 0.305, 6.478], [4.005, 8.128, 11.057], [5.399, 0.698, 6.875], [2.212, 2.861, 12.319], [6.834, 2.626, 13.33], [6.412, 5.817, 17.667], [3.182, 5.673, 11.23], [0.578, 1.998, 17.124], [6.412, 2.413, 11.752], [5.242, 8.067, 8.933], [7.159, 3.72, 11.026], [10.212, 0.932, 16.31], [3.756, 8.474, 9.504], [8.5, 3.417, 5.39], [6.584, 8.789, 8.31], [4.797, 2.47, 11.64], [8.517, 0.969, 14.263], [1.533, 9.385, 7.33], [3.312, 3.668, 7.623], [7.314, 9.8, 9.359], [2.905, 4.679, 15.281], [0.505, 9.265, 9.722], [5.182, 1.82, 8.065], [8.843, 8.405, 15.374], [9.988, 9.414, 14.82], [3.771, 2.827, 12.867], [1.046, 8.33, 8.508], [9.203, 0.244, 10.897], [8.462, 9.653, 26.075], [4.964, 0.589, 27.602], [2.089, 5.579, 19.962], [10.219, 2.972, 23.444], [1.395, 9.423, 23.953], [5.046, 5.347, 22.081], [4.971, 9.346, 23.926], [5.07, 6.759, 23.76], [1.463, 5.524, 22.041], [10.209, 5.521, 25.794], [1.457, 4.402, 26.079], [3.212, 0.265, 25.791], [3.21, 5.512, 25.784], [10.184, 9.457, 21.826], [10.212, 0.27, 25.783], [1.463, 2.975, 19.962], [3.06, 2.923, 23.541], [6.712, 6.988, 27.176], [1.46, 0.587, 27.604], [6.332, 1.341, 22.309], [4.967, 10.296, 22.141], [1.457, 3.029, 27.554], [6.814, 9.344, 21.959], [4.71, 4.582, 20.152], [4.956, 3.031, 27.557], [6.816, 7.835, 23.375], [3.209, 2.987, 25.597], [8.419, 1.35, 20.511], [6.916, 2.979, 23.476], [8.459, 5.841, 27.61], [1.908, 0.484, 20.325], [1.457, 4.251, 23.907], [1.399, 6.884, 23.601], [3.556, 1.237, 22.576], [10.21, 8.244, 25.597], [6.71, 8.242, 25.593], [8.344, 0.246, 22.238], [10.211, 6.991, 27.182], [4.961, 5.839, 27.599], [4.682, 0.055, 20.106], [10.212, 2.994, 25.596], [8.584, 6.887, 23.227], [3.212, 6.986, 27.172], [3.211, 8.238, 25.588], [10.212, 1.737, 27.177], [6.712, 0.27, 25.786], [6.712, 1.735, 27.181], [1.67, 0.247, 22.477], [8.492, 4.138, 23.982], [8.462, 0.587, 27.603], [1.461, 9.652, 26.075], [3.211, 1.736, 27.182], [10.185, 8.04, 23.426], [4.97, 3.914, 23.794], [8.46, 8.283, 27.549], [3.286, 7.841, 23.508], [4.96, 8.28, 27.546], [8.463, 3.029, 27.551], [4.96, 4.398, 26.078], [6.712, 5.517, 25.787], [8.461, 4.404, 26.081], [4.458, 0.45, 17.39], [6.996, 0.192, 18.303], [6.465, 6.645, 21.655], [1.463, 8.281, 27.548], [4.962, 9.652, 26.075], [0.127, 7.064, 21.373], [10.377, 1.536, 19.941], [1.463, 5.84, 27.605], [10.482, 1.455, 21.988], [6.706, 2.99, 25.6], [8.527, 9.399, 23.918], [10.095, 2.532, 18.248], [10.284, 4.304, 21.888], [8.76, 4.629, 13.712], [1.086, 4.873, 11.124], [8.565, 7.497, 14.017], [0.451, 4.928, 14.207], [3.335, 6.482, 21.991], [0.836, 7.764, 18.799], [3.874, 2.243, 19.264], [10.241, 8.455, 20.003], [2.943, 6.843, 17.992], [1.446, 1.721, 23.865], [8.593, 7.977, 19.791], [9.555, 5.78, 18.721], [5.812, 3.153, 17.374], [7.521, 9.181, 15.896], [7.742, 3.1, 15.606], [6.268, 2.298, 19.806], [6.127, 0.927, 15.483], [2.961, 3.937, 19.674], [2.967, 3.962, 21.838], [8.522, 1.679, 23.597], [10.215, 10.148, 19.292], [7.788, 3.852, 18.87], [3.159, 9.231, 22.043], [8.808, 5.113, 16.302], [8.476, 5.598, 20.787], [4.42, 5.739, 14.552], [1.146, 3.147, 16.119], [9.465, 7.562, 16.586], [3.819, 2.438, 16.316], [1.947, 1.266, 17.692], [3.82, 6.961, 15.718], [6.742, 3.964, 21.743], [6.143, 10.007, 16.96], [4.756, 6.852, 13.12], [7.192, 4.347, 17.252], [3.226, 0.322, 19.006], [2.96, 9.155, 18.558]]}, "structure_after_r2SCAN": {"cell_angstrom": [10.5, 10.5, 33.0], "elements": "O O Si O Si Si Si O O O O Si O O O O O O O Si O Si O Si O Si Si O O Si O Si O O O O O Si O O Si O Si Si O O Si O O O O Si Si O O O Si O Si O O O O O O O O Si O Si Si O Hf O O Hf O Hf O O Hf O Hf O O O O O Hf Hf O O Hf O O O O Hf O O Hf O O O O O O O Hf Hf O O O O Hf O Hf O Hf Hf O O Hf Hf Hf O O Hf O O Hf O Hf O O O O Hf O Hf O O O O O O La La O O O O O W La O O O O O O La O W O O O O O O La W O O La O O O W O W W O", "tags": "011100011011011010010101011011011011110001000101111110110001100010011101221111111222212112211211212112111122122121222221122211212222211122112121111111111111111111111111111111111111111", "positions_angstrom": [[1.367, 3.552, 9.421], [10.544, 3.262, 12.347], [6.776, 4.978, 9.987], [4.072, 4.924, 18.114], [2.68, 0.043, 7.626], [1.785, 3.06, 7.925], [7.221, 2.867, 6.31], [5.921, 8.812, 17.611], [10.552, 9.068, 12.235], [1.906, 1.447, 7.858], [8.03, 8.838, 11.764], [4.58, 6.7, 11.479], [5.672, 4.278, 9.013], [1.573, 6.09, 16.783], [6.631, 5.576, 14.761], [3.459, 10.0, 8.972], [4.569, 4.603, 13.26], [0.466, 3.497, 7.0], [2.461, 7.602, 8.952], [10.586, 0.713, 14.923], [6.526, 1.433, 5.909], [1.945, 4.942, 15.647], [8.234, 2.994, 7.662], [7.86, 10.202, 10.829], [9.153, 5.465, 6.932], [7.765, 2.062, 14.815], [9.305, 8.023, 12.458], [6.089, 9.77, 7.143], [6.978, 0.93, 11.402], [10.51, 6.336, 17.328], [8.081, 5.749, 9.25], [0.223, 10.164, 11.026], [1.14, 1.321, 13.885], [5.876, 3.805, 6.523], [4.157, 2.294, 14.43], [1.229, 0.879, 11.376], [5.986, 6.119, 10.854], [1.178, 2.107, 12.472], [10.291, 7.312, 8.245], [7.688, 7.738, 7.72], [4.943, 3.433, 7.834], [9.653, 6.506, 12.004], [8.811, 6.591, 8.053], [9.366, 3.856, 6.78], [3.839, 0.305, 6.478], [4.024, 8.204, 11.051], [5.399, 0.698, 6.875], [2.569, 2.984, 12.363], [7.315, 2.685, 13.36], [7.028, 5.925, 17.422], [3.34, 5.746, 11.217], [1.302, 2.246, 17.267], [6.689, 2.463, 11.848], [5.242, 8.067, 8.933], [7.281, 3.745, 10.981], [11.034, 1.163, 16.382], [3.756, 8.474, 9.504], [8.5, 3.417, 5.39], [6.584, 8.789, 8.31], [5.083, 2.522, 11.886], [9.11, 1.227, 14.507], [1.533, 9.385, 7.33], [3.312, 3.668, 7.623], [7.314, 9.8, 9.359], [3.557, 5.011, 15.445], [0.505, 9.265, 9.722], [5.182, 1.82, 8.065], [9.368, 8.61, 15.455], [10.537, 9.612, 14.976], [4.075, 3.061, 13.043], [1.046, 8.33, 8.508], [9.316, 0.378, 10.722], [9.433, 10.144, 26.292], [5.935, 1.079, 27.819], [3.058, 6.11, 20.166], [11.168, 3.46, 23.655], [2.343, 9.922, 24.174], [6.086, 5.851, 22.312], [5.937, 9.826, 24.149], [6.079, 7.254, 23.979], [2.385, 6.005, 22.242], [11.18, 6.011, 26.01], [2.428, 4.892, 26.296], [4.183, 0.756, 26.007], [4.181, 6.003, 26.001], [11.114, 9.93, 22.041], [11.183, 0.761, 25.999], [2.207, 3.574, 19.929], [3.994, 3.42, 23.728], [7.682, 7.479, 27.392], [2.43, 1.078, 27.82], [7.246, 1.831, 22.566], [5.899, 10.764, 22.366], [2.428, 3.52, 27.77], [7.764, 9.849, 22.166], [5.587, 4.9, 20.502], [5.927, 3.521, 27.774], [7.8, 8.36, 23.592], [4.18, 3.477, 25.814], [9.304, 1.858, 20.726], [7.876, 3.456, 23.71], [9.43, 6.331, 27.826], [2.771, 1.048, 20.581], [2.415, 4.756, 24.136], [2.34, 7.385, 23.796], [4.505, 1.697, 22.827], [11.181, 8.734, 25.813], [7.681, 8.732, 25.809], [9.305, 0.746, 22.438], [11.182, 7.481, 27.398], [5.932, 6.33, 27.815], [5.565, 0.58, 20.336], [11.183, 3.485, 25.812], [9.552, 7.394, 23.441], [4.183, 7.476, 27.389], [4.182, 8.729, 25.805], [11.183, 2.228, 27.394], [7.683, 0.76, 26.002], [7.683, 2.226, 27.397], [2.596, 0.743, 22.694], [9.453, 4.62, 24.208], [9.433, 1.078, 27.82], [2.432, 10.143, 26.291], [4.182, 2.226, 27.398], [11.15, 8.55, 23.644], [5.91, 4.402, 23.983], [9.431, 8.773, 27.766], [4.25, 8.292, 23.737], [5.931, 8.771, 27.763], [9.434, 3.52, 27.768], [5.931, 4.888, 26.295], [7.683, 6.007, 26.004], [9.432, 4.895, 26.298], [5.106, 0.762, 17.599], [7.697, 0.34, 18.383], [7.439, 7.165, 21.843], [2.434, 8.771, 27.764], [5.933, 10.142, 26.291], [1.096, 7.551, 21.524], [11.276, 2.028, 20.121], [2.434, 6.33, 27.821], [11.392, 1.943, 22.193], [7.677, 3.481, 25.817], [9.476, 9.897, 24.142], [10.747, 2.759, 18.344], [11.211, 4.797, 22.108], [9.286, 4.927, 13.903], [1.27, 4.985, 11.081], [9.009, 7.752, 14.087], [1.032, 5.123, 14.351], [4.299, 6.825, 22.312], [1.592, 8.204, 18.841], [4.634, 2.705, 19.418], [11.149, 8.907, 20.162], [3.716, 7.334, 17.99], [2.387, 2.217, 24.07], [9.494, 8.436, 20.005], [10.374, 6.164, 18.875], [6.683, 3.218, 17.674], [8.058, 9.396, 15.982], [8.198, 3.417, 15.613], [7.07, 2.797, 20.133], [6.675, 1.184, 15.621], [3.806, 4.422, 19.854], [3.644, 4.269, 21.962], [9.475, 2.167, 23.813], [11.114, 10.616, 19.526], [8.518, 4.37, 19.109], [4.112, 9.669, 22.272], [9.608, 5.181, 16.528], [9.434, 6.061, 20.993], [4.969, 6.03, 14.487], [1.871, 3.449, 16.327], [9.966, 7.702, 16.629], [4.516, 2.855, 16.569], [2.668, 1.587, 17.925], [4.564, 7.268, 15.715], [7.736, 4.468, 21.989], [6.755, 10.256, 17.077], [4.948, 7.135, 13.029], [7.961, 4.496, 17.406], [4.072, 0.731, 19.254], [3.787, 9.514, 19.097]]}, "run_times": ["melt and quench of 2 cells with the learned potential PET-MAD, 64 runs (183 atoms): 2,870 to 6,989 s each on 4 vCPUs (AMD EPYC, Intel Xeon).", "r²SCAN relaxation, 127 runs (183 atoms): 169 to 1,057 s each on 16 vCPUs (AMD EPYC, Intel Xeon).", "HSE06 single point, 3 runs (183 atoms): 567 to 1,254 s each on 16 vCPUs (AMD EPYC, Intel Xeon)."]}